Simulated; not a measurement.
{"formula": "InGaAs2", "space_group": "R3m", "property": "spin–orbit splittings at the band edges", "method": {"name": "r²SCAN with spin–orbit coupling", "program": "dft", "known_error": "In our tests on 11 semiconductors with no atom heavier than tellurium, r²SCAN's split-off energies were typically 5% under the measured ones (in Carrier and Wei, arXiv:cond-mat/0403409), while its gaps are usually too narrow, and its spin splittings have had only one test against measurement (Sakano et al., arXiv:1205.3005)."}, "notes": ["The bands, and so the gap, were made self-consistent with spin–orbit coupling, with no atom moved."], "caution": "Some of these results are doubtful; see the notes after them.", "values": {"r²SCAN_gap_without_the_coupling_eV": 0.18, "r²SCAN_gap_with_the_coupling_eV": 0.08, "valence_top_at": "Γ", "conduction_bottom_at": "Γ", "valence_spin_splitting_meV": 0, "valence_spin_splitting_coefficient_α_eV_Å": 0.1, "conduction_spin_splitting_meV": 7, "conduction_spin_splitting_coefficient_α_eV_Å": 1.6}, "measured": ["Measured on Ga0.5In0.5As (alloy, F-43m): band gap 0.72 eV (polycrystal, 300 K, direct, n = 5e16 to 2.5e18 cm-3, photoconductivity).", "Measured on Ga0.5In0.5As (alloy): band gap 0.8 eV (polycrystal, 100 K, direct, n = 5e16 to 2.5e18 cm-3, photoconductivity)."], "structure": {"cell": {"a": 4.147, "c": 20.384}, "sites": [["In", "3a", 0, 0, 0], ["Ga", "3a", 0, 0, 0.4995], ["As", "3a", 0, 0, 0.1291], ["As", "3a", 0, 0, 0.619]], "relaxed_in": "r²SCAN+rVV10", "starting_structure": "a calculated one from the Alexandria database"}, "ground_state": {"method": "r²SCAN+rVV10", "program": "dft", "energy_above_hull_meV_per_atom": 34, "magnetic_order": "none"}, "notes_on_the_results": {"notes": ["In so narrow a gap the coupling may have inverted the bands, which this calculation doesn't check.", "r²SCAN's gap with the coupling, 0.08 eV, is well under HSE06's with spin–orbit coupling, 0.37, which can make the spin splittings many times too large.", "Without the coupling, the valence edge at Γ has three levels within 229 meV. With it, the second pair of levels there lies 137 meV lower than the first, and the third 447 meV lower. The closest fit to one threefold level has a split-off energy of 319 meV. That doesn't count as a value, since the coupling may have carried them past the other edge.", "Without the coupling, the conduction edge isn't a threefold level that lies clear of the other bands, so it gets no split-off energy.", "Spins at the valence edge: the band's two branches lie within 1 meV of each other. Near Γ they part by 2αk, with a linear coefficient α of 0.10 eV Å roughly across [2 1 3] and next to nothing along it. The two branches carry next to no spin.", "Spins at the conduction edge: the band's two branches lie 7.4 meV apart. Near Γ they part by 2αk, with a linear coefficient α of 1.56 eV Å across [0 0 1] and next to nothing along it. The spins circle round the point at right angles to k, in Rashba's pattern. Their component along any one axis makes up at most 50% of their squared length, with each direction of k weighted by its splitting squared. By the same measure, Rashba's pattern makes up 100%.", "The remaining notes are on the crystal's structure and ground state.", "Another structure of this formula, one from Alexandria in space group I-42d, lies 25 meV per atom below the crystal.", "In r²SCAN+rVV10, a gap as narrow as this crystal's is often half the real one, or less."]}, "run_times": {"this_property": ["r²SCAN single point, 2 runs (4 atoms): 4 s (108 k-points) and 6 s (392 k-points) on 4 vCPUs (AMD EPYC).", "r²SCAN single point with band energies, 4 runs (4 atoms, 256 k-points): from 5 s (bands at 12 k-points) to 13 s (bands at 150 k-points) on 4 vCPUs (AMD EPYC), summing to 31 s.", "r²SCAN+SOC single point with band energies (4 atoms, 196 k-points, with a search for the band edges over many further k-points): 9 s on 16 vCPUs (AMD EPYC).", "Together these used 5.1 vCPU-minutes."]}}